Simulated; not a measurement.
{"formula": "Ni4Zn", "space_group": "I4/m", "property": "electric field gradients and quadrupole couplings", "method": {"name": "r²SCAN", "program": "our DFT code", "known_error": "In our tests on 74 crystals, none a known magnet or with a U, 83 quadrupole couplings lay typically 10% from the measured ones, but small ones can be far off, and in four salts with nearly degenerate d orbitals Fe's Mössbauer splittings were mostly 1.6 to 3 times too large."}, "notes": ["The gradients are for atoms at rest. Vzz is the tensor's principal value of largest size. A coupling is the size of eQVzz/h, for the isotope's tabulated quadrupole moment Q (Stone, IAEA, INDC(NDS)-0833, 2021).", "The gradient at Ni is less sure than the known error says. In our repeats of gradients over 0.3 × 10²¹ V/m² that passed our other checks, our DFT code's and VASP's sizes differed by over a quarter at 17 of 48 sites of Ni and 12 of 44 of Ir, against 4% of all others.", "The gradients are those of the magnetic state, whose order, uneven filling of the orbitals or slight distortion can give a site a gradient or an asymmetry that the structure's symmetry forbids. Where it makes a site's atoms differ, the largest is given. An NQR line leaves out the hyperfine field of that order, which would split it.", "The remaining notes are on the crystal's structure and ground state.", "r²SCAN can give a metal moments that are too large, or that the real one lacks, and can choose the wrong order."], "caution": "Some of these results are doubtful; see the notes after them.", "values": {"sites": {"Ni": {"Vzz_1e21_V_per_m2": -1.5, "asymmetry": 0.46, "isotope": "61Ni", "quadrupole_coupling_size_MHz": 5.87, "highest_NQR_line_MHz": 3.04}, "Zn": {"Vzz_1e21_V_per_m2": 0.24, "asymmetry": 0.0, "Vzz_axis": "along c", "isotope": "67Zn", "quadrupole_coupling_size_MHz": 0.719, "highest_NQR_line_MHz": 0.216}}}, "structure": {"cell": {"a": 5.567, "c": 3.522}, "sites": [["Ni", "8h", 0.1964, 0.4008, 0], ["Zn", "2a", 0, 0, 0]], "relaxed_in": "r²SCAN", "starting_structure": "a calculated one from the Alexandria database"}, "ground_state": {"method": "r²SCAN", "program": "our DFT code", "energy_above_hull_meV_per_atom": 19, "magnetic_order": "ferromagnetic"}, "notes_on_the_results": {"notes": ["At Ni, a coarser mesh of k-points may change the gradient by up to a quarter, or by 0.04 × 10²¹ V/m² where it is small."]}, "run_times": {"this_property": ["Our DFT code, r²SCAN single point with electric field gradients, 2 runs (5 atoms, spin-polarised): 29 s (4,000 k-points) and 72 s (8,788 k-points) on 16 vCPUs (AMD EPYC)."]}}